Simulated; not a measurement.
{"formula": "SrMg4Sn2", "space_group": "P4_2/mnm", "property": "plasma frequency and Fermi velocity", "method": {"name": "r²SCAN", "program": "The DFT code and BoltzTraP2 26.3.1", "known_error": "In our tests on 28 metals, its plasma frequencies missed the measured ones by 13% in the median and were mostly too high, most of all in the magnets Fe and FeSn, at 1.7 and 2.6 times the measured."}, "notes": ["BoltzTraP2 interpolated the bands from 990 irreducible k-points. The sums over the Fermi surface are at 300 K, without spin–orbit coupling. The plasma frequency is Drude's, unscreened. All electrons are taken to have one mean free path λ, which isn't calculated. Correlations that make electrons heavier are left out."], "values": {"plasma_frequency_eV": 2.87, "rms_fermi_velocity_1e5_m_per_s": 4.56, "resistivity_times_mean_free_path_1e-16_ohm_m2": 30.1, "lowest_plasma_frequency_eV": 2.55, "highest_plasma_frequency_eV": 3.01, "resistivity_times_mean_free_path_along_best_axis_1e-16_ohm_m2": 29.2, "resistivity_times_mean_free_path_along_worst_axis_1e-16_ohm_m2": 32.1}, "structure": {"cell": {"a": 8.939, "c": 4.61}, "sites": [["Sr", "2a", 0, 0, 0], ["Mg", "8i", 0.1566, 0.5888, 0], ["Sn", "4f", 0.2862, 0.2862, 0]], "relaxed_in": "r²SCAN", "starting_structure": "a calculated one from the Alexandria database"}, "ground_state": {"method": "r²SCAN", "program": "dft", "energy_above_hull_meV_per_atom": 17, "magnetic_order": "none"}, "notes_on_the_results": {"notes": ["The plasma frequency is 3.01 eV in the ab plane and 2.55 along c, with a root mean square of 2.87. On their own k-mesh, these sums have 0.40 states per eV and atom at the Fermi level.", "The resistivity times λ is 29.2 × 10⁻¹⁶ Ω m² in the ab plane and 32.1 along c, with a harmonic mean of 30.1."]}, "run_times": {"this_property": ["r²SCAN single point with band energies, 9 runs (14 atoms, 160 k-points): from 9 s (bands at 33 k-points) to 47 s (bands at 990 k-points) on 16 vCPUs (AMD EPYC), summing to 3.3 min.", "BoltzTraP2, band interpolation and Boltzmann transport, 5 runs (14 atoms, 6 bands): from 5 s (33 irreducible k-points) to 10 s (990 irreducible k-points) on 4 vCPUs (AMD EPYC), summing to 30 s.", "Together these used 55 vCPU-minutes."]}}